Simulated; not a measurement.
{"formula": "CaLa2Al9", "space_group": "R-3m", "property": "Bader charges", "method": {"name": "r²SCAN, with Bader's analysis of the density", "program": "our DFT code", "known_error": "In our tests on over 100 crystals, our DFT code's and VASP's mean charges of an element differed by 0.01 e in the median, and by about 0.3 e at most, in perchlorates, where our DFT code's match a calculation with all the electrons."}, "notes": ["Sites are numbered by element in the order of the structure's list, and are given only where an element's atoms differ by 0.05 e or more.", "A Bader charge is not an oxidation state: in a salt it's usually smaller, and in an alloy it also counts how the atoms share the space.", "Our own script averages the atoms' charges, and gives any maximum of the density on a bond between two like atoms of a non-metal or metalloid to those atoms.", "Electrons between the atoms, as in an electride, count as an atom's unless the density has a maximum there."], "structure": {"cell": {"a": 5.736, "c": 26.558}, "sites": [["Ca", "3a", 0, 0, 0], ["La", "6c", 0, 0, 0.1424], ["Al", "3b", 0, 0, 0.5], ["Al", "6c", 0, 0, 0.3356], ["Al", "18h", 0.163, 0.837, 0.2518]], "relaxed_in": "r²SCAN", "starting_structure": "a calculated one from the Alexandria database"}, "values": {"mean_charges_e": {"Ca": 1.34, "La": 1.08, "Al": -0.39}, "charges_of_unlike_sites_e": {"Al1": -0.36, "Al2": -0.58, "Al3": -0.33}, "mean_basin_volumes_Å3": {"Ca": 15.2, "La": 23.7, "Al": 21.1}}, "ground_state": {"method": "r²SCAN", "program": "our DFT code", "energy_above_hull_meV_per_atom": 66, "magnetic_order": "none"}, "run_times": {"this_property": ["Our DFT code, r²SCAN single point with Bader charges (12 atoms, 392 k-points): 23 s on 4 vCPUs (AMD EPYC)."]}}